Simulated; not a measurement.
{"material": "amorphous SiO₂/largely crystalline HfO₂ with an oxide layer of 75% V and 25% Sn", "family": "dipole layers between amorphous silica and largely crystalline hafnia", "design": {"dopant": "Sn", "codopant": "V", "share": 75}, "added_cations_1e14_per_cm2": {"Sn": 1.81, "V": 5.44}, "method": "Learned potentials made this structure. NEP89 quenched the two films, and PET-MAD relaxed them, and then, with every mass set to 25 u, melted the middle of the stack at 5000 K, held it at 3200 K for 4.5 ps, cooled it to 1400 K in 9 ps and then to 100 K, and relaxed it. r²SCAN at 500 eV (PAW, Γ point, dipole correction) then relaxed it for up to 12 steps, towards 0.12 eV/Å. Atoms tagged 0 stayed where the potentials put them, and those tagged 2 moved as one body. The undoped stacks' and crystalline oxides' values were calculated beforehand in the DFT code, with the same PAW files. A threshold shift is the vacuum step of a blank, which is the same stack with a layer of HfO₂, less this stack's.", "check_against_measurements": "This method missed its check: for six elements, differences between mean shifts were 0.32 V off, where 0.25 was allowed and predicting no change gives 0.44. That supports a large change's direction, and not its size. The other quantities are unchecked. No measured shift was compared for Sn. No measured shift was compared for V.", "limits": "There is no silicon channel, gate metal or fixed charge, and the layer was put at the interface by hand. The potentials have no explicit long-range electrostatics. PET-MAD's energies favour large dipoles more than r²SCAN's do, so it probably exaggerates differences between layers. The slab's free faces can set its gap. The melt's height is fixed by an assumed volume for each oxide, which the added thickness mostly repeats.", "note": "This is one small glass. Its step scatters from glass to glass by 0.6 to 1.2 V, depending on the layer, so only the mean of many is a prediction. A state's shares are as the DFT code divides it among the atoms, and another division would give other shares.", "zero_of_the_shifts": "The blank only adds HfO₂ to HfO₂, which should shift nothing, yet its vacuum step lies 0.26 ± 0.05 V from that of the stack with no layer, for an unknown cause. So the zero of these shifts is unsure by about that much, and those from the blank were mostly more negative than the measured ones. This layer's mean shift is negative from the blank and positive from the stack with no layer, so the calculation doesn't show which way it moves a threshold.", "threshold_shift_of_all_cells_V": {"mean": -0.144, "standard_error": 0.078, "cells": 119, "mean_from_the_stack_with_no_layer": 0.134}, "r2SCAN": {"vacuum_step_hafnia_less_silica_eV": -1.984, "slab_gap_eV": 2.193, "highest_filled_state_shares": {"Si": 0.04, "O": 0.96, "Hf": 0.0, "Sn": 0.0, "V": 0.0}, "lowest_empty_state_shares": {"Si": 0.0, "O": 0.26, "Hf": 0.02, "Sn": 0.0, "V": 0.72}, "threshold_shift_V": 0.736, "largest_force_left_eV_per_angstrom": 0.06, "dopants": {"Sn": {"effective_coordination_number": 5.81, "oxygen_bond_angstrom": 2.058, "share_of_its_oxygens_on_Si": 0.0, "share_of_its_oxygens_on_Hf": 1.0}, "V": {"effective_coordination_number": 3.85, "oxygen_bond_angstrom": 1.727, "share_of_its_oxygens_on_Si": 0.05, "share_of_its_oxygens_on_Hf": 0.6}}, "Si_O_Si_bridges": 46, "oxygens_on_one_Si": 4, "O_O_bonds": 0}, "structure_from_the_learned_potentials": {"cell_angstrom": [10.5, 10.5, 30.0], "elements": "Si O O O O O O Si O Si O O Si O Si Si O O O O O O O Si O Si Si Si O Si O O Si O Si O O O Si Si O O O O O O Si Si O O O O O O Si Si O O O O O Si Si O O O O Si O Si O Si Hf O O Hf O O Hf Hf Hf O O Hf O O Hf O O O O O O Hf Hf O O Hf O O O O O O O O Hf O O Hf O O Hf Hf O O Hf O O O O O O Hf O Hf O O O Hf O O O Hf Hf Hf Hf O O O O O Hf Hf O O O O O O O Sn O O O O O O O V O O V O Sn O V V O V V", "tags": "111010101010111010011001010101100011111010010110000111001101001101000001211112221112221121212212111211121112221221221211222121111212212121212222111111111111111111111111111", "positions_angstrom": [[7.604, 3.908, 11.526], [2.088, 0.178, 11.296], [0.198, 6.012, 13.308], [4.388, 4.452, 6.231], [3.326, 8.469, 11.62], [7.135, 4.186, 6.164], [0.805, 8.373, 12.059], [8.097, 5.47, 6.539], [6.593, 2.814, 12.127], [2.338, 1.19, 5.975], [6.227, 1.365, 9.983], [5.652, 2.505, 7.608], [5.702, 7.574, 9.772], [7.312, 7.265, 9.816], [9.096, 5.869, 13.242], [0.326, 8.301, 8.6], [8.028, 9.276, 11.433], [5.387, 7.601, 8.209], [7.51, 8.94, 7.142], [6.042, 0.308, 12.403], [6.908, 9.722, 15.671], [2.685, 3.723, 7.943], [7.8, 0.941, 7.733], [3.72, 6.887, 11.689], [9.202, 10.196, 5.587], [5.702, 1.616, 11.515], [0.176, 9.542, 5.918], [1.337, 7.057, 12.899], [9.549, 5.746, 5.838], [2.844, 1.514, 10.808], [8.731, 6.884, 12.022], [5.148, 8.707, 5.947], [6.307, 1.23, 8.38], [0.181, 9.492, 7.532], [1.924, 9.088, 11.093], [6.842, 5.175, 10.839], [9.652, 8.122, 9.681], [4.586, 6.56, 10.377], [7.405, 4.821, 9.294], [5.132, 10.328, 6.203], [8.562, 4.4, 12.755], [1.743, 5.409, 6.003], [5.978, 4.854, 8.445], [2.285, 6.172, 11.893], [0.517, 6.892, 7.81], [3.572, 1.55, 9.351], [5.432, 7.281, 14.088], [0.481, 6.482, 6.236], [0.49, 7.967, 5.45], [2.345, 2.781, 5.518], [3.814, 0.568, 5.658], [5.622, 8.945, 10.632], [1.614, 8.697, 9.54], [9.149, 4.636, 17.37], [2.765, 4.144, 6.373], [6.256, 7.944, 6.878], [8.2, 3.51, 10.012], [6.353, 8.284, 13.186], [8.501, 5.274, 8.115], [4.102, 1.921, 11.762], [6.557, 0.323, 5.54], [7.849, 10.387, 6.471], [6.489, 9.34, 11.962], [10.414, 3.411, 15.12], [1.267, 0.123, 5.346], [1.596, 2.493, 10.181], [5.297, 0.058, 7.829], [2.272, 2.344, 8.688], [1.971, 1.234, 7.559], [5.749, 4.013, 7.054], [7.004, 6.656, 6.259], [8.504, 7.878, 10.769], [9.889, 2.238, 24.219], [4.358, 1.999, 18.933], [7.049, 0.507, 20.975], [7.26, 5.844, 16.501], [0.812, 8.475, 16.425], [3.491, 3.987, 24.646], [2.048, 7.485, 23.124], [4.639, 5.735, 24.212], [5.66, 5.698, 20.43], [8.704, 6.155, 14.828], [7.04, 7.602, 20.901], [9.887, 5.737, 24.228], [5.889, 5.736, 22.627], [5.931, 0.485, 24.593], [5.36, 9.191, 16.813], [4.495, 3.941, 20.565], [8.739, 7.488, 24.654], [6.836, 2.171, 18.933], [8.742, 0.494, 24.654], [9.785, 0.51, 20.786], [8.74, 3.986, 24.649], [4.638, 9.232, 24.218], [8.097, 7.73, 19.115], [0.638, 9.23, 22.642], [0.582, 6.007, 15.974], [3.055, 7.444, 19.231], [6.327, 7.475, 17.308], [0.682, 3.989, 24.592], [9.76, 7.272, 20.319], [6.901, 9.442, 18.904], [7.023, 3.929, 20.894], [3.166, 9.234, 22.83], [2.073, 7.636, 14.241], [4.347, 9.385, 18.743], [0.375, 9.212, 20.512], [8.418, 2.238, 22.83], [0.682, 0.487, 24.592], [7.304, 7.487, 23.12], [1.774, 7.488, 20.994], [3.49, 7.485, 24.645], [9.89, 9.236, 24.229], [8.36, 0.508, 19.292], [8.417, 9.239, 22.843], [3.163, 5.736, 22.829], [0.397, 2.271, 20.48], [0.645, 2.236, 22.637], [1.78, 5.815, 19.034], [4.472, 0.443, 20.879], [0.637, 5.74, 22.64], [3.169, 2.234, 22.836], [5.932, 3.992, 24.592], [8.156, 3.827, 19.032], [3.491, 0.483, 24.648], [2.986, 4.032, 18.966], [4.535, 7.537, 20.643], [4.52, 6.509, 13.024], [4.282, 5.734, 18.931], [7.305, 0.488, 23.126], [3.191, 9.836, 16.245], [8.416, 5.738, 22.839], [5.93, 7.482, 24.588], [5.637, 9.287, 20.528], [7.302, 3.988, 23.12], [5.607, 2.218, 20.599], [4.638, 2.235, 24.225], [1.38, 3.886, 17.441], [5.892, 2.242, 22.642], [10.368, 1.809, 12.785], [0.681, 7.488, 24.602], [5.892, 9.231, 22.635], [2.053, 3.985, 23.12], [2.054, 0.484, 23.121], [3.118, 7.397, 17.127], [8.145, 1.366, 14.557], [9.433, 2.216, 18.997], [1.768, 3.988, 20.923], [10.362, 0.51, 15.151], [1.83, 9.255, 19.099], [6.691, 3.946, 17.153], [0.52, 5.731, 20.592], [7.291, 5.761, 19.036], [9.751, 4.207, 20.339], [8.546, 0.505, 17.151], [1.867, 2.075, 19.11], [5.413, 1.164, 16.65], [4.608, 8.214, 15.149], [1.74, 0.436, 21.041], [8.459, 10.484, 15.589], [9.434, 9.3, 19.038], [9.205, 8.754, 15.014], [9.88, 1.88, 14.291], [8.907, 7.22, 17.227], [3.017, 0.42, 19.415], [6.146, 6.111, 14.928], [5.409, 2.604, 17.45], [9.965, 7.538, 15.909], [4.059, 3.572, 17.151], [0.166, 4.44, 16.488], [2.568, 8.348, 15.854]]}, "structure_after_r2SCAN": {"cell_angstrom": [10.5, 10.5, 30.0], "elements": "Si O O O O O O Si O Si O O Si O Si Si O O O O O O O Si O Si Si Si O Si O O Si O Si O O O Si Si O O O O O O Si Si O O O O O O Si Si O O O O O Si Si O O O O Si O Si O Si Hf O O Hf O O Hf Hf Hf O O Hf O O Hf O O O O O O Hf Hf O O Hf O O O O O O O O Hf O O Hf O O Hf Hf O O Hf O O O O O O Hf O Hf O O O Hf O O O Hf Hf Hf Hf O O O O O Hf Hf O O O O O O O Sn O O O O O O O V O O V O Sn O V V O V V", "tags": "111010101010111010011001010101100011111010010110000111001101001101000001211112221112221121212212111211121112221221221211222121111212212121212222111111111111111111111111111", "positions_angstrom": [[7.643, 3.82, 11.439], [2.12, 0.173, 11.301], [0.222, 5.991, 13.221], [4.388, 4.452, 6.231], [3.331, 8.436, 11.579], [7.135, 4.186, 6.164], [0.805, 8.382, 12.003], [8.097, 5.47, 6.539], [6.614, 2.782, 12.106], [2.338, 1.19, 5.975], [6.218, 1.326, 9.989], [5.652, 2.505, 7.608], [5.714, 7.578, 9.754], [7.313, 7.273, 9.807], [9.129, 5.784, 13.113], [0.326, 8.301, 8.6], [8.025, 9.267, 11.438], [5.387, 7.601, 8.209], [7.51, 8.94, 7.142], [6.025, 0.269, 12.408], [7.037, 9.554, 15.455], [2.685, 3.723, 7.943], [7.8, 0.941, 7.733], [3.703, 6.847, 11.612], [9.202, 10.196, 5.587], [5.704, 1.585, 11.516], [0.176, 9.542, 5.918], [1.338, 7.043, 12.784], [9.549, 5.746, 5.838], [2.864, 1.509, 10.792], [8.744, 6.845, 11.961], [5.148, 8.707, 5.947], [6.307, 1.23, 8.38], [0.181, 9.492, 7.532], [1.941, 9.092, 11.053], [6.912, 5.137, 10.814], [9.658, 8.14, 9.679], [4.634, 6.53, 10.356], [7.41, 4.777, 9.258], [5.132, 10.328, 6.203], [8.672, 4.307, 12.604], [1.743, 5.409, 6.003], [5.978, 4.854, 8.445], [2.247, 6.16, 11.744], [0.517, 6.892, 7.81], [3.579, 1.54, 9.336], [5.426, 7.174, 13.97], [0.481, 6.482, 6.236], [0.49, 7.967, 5.45], [2.345, 2.781, 5.518], [3.814, 0.568, 5.658], [5.607, 8.966, 10.58], [1.634, 8.703, 9.509], [9.183, 4.42, 17.091], [2.765, 4.144, 6.373], [6.256, 7.944, 6.878], [8.155, 3.411, 9.908], [6.32, 8.177, 13.058], [8.501, 5.274, 8.115], [4.111, 1.916, 11.76], [6.557, 0.323, 5.54], [7.849, 10.387, 6.471], [6.472, 9.315, 11.916], [10.448, 3.246, 14.799], [1.267, 0.123, 5.346], [1.622, 2.496, 10.194], [5.297, 0.058, 7.829], [2.272, 2.344, 8.688], [1.971, 1.234, 7.559], [5.749, 4.013, 7.054], [7.004, 6.656, 6.259], [8.506, 7.88, 10.748], [9.858, 2.079, 23.938], [4.621, 1.432, 18.573], [7.048, 0.338, 20.692], [7.317, 5.677, 16.284], [0.858, 8.391, 16.276], [3.46, 3.828, 24.364], [2.018, 7.326, 22.843], [4.609, 5.576, 23.93], [5.668, 5.51, 20.138], [8.711, 5.971, 14.688], [7.033, 7.469, 20.595], [9.856, 5.578, 23.946], [5.858, 5.577, 22.346], [5.9, 0.326, 24.312], [5.497, 9.132, 16.653], [4.494, 3.682, 20.128], [8.708, 7.329, 24.373], [6.927, 2.029, 18.643], [8.712, 0.335, 24.372], [9.795, 0.36, 20.516], [8.709, 3.827, 24.368], [4.607, 9.074, 23.936], [8.052, 7.608, 18.79], [0.608, 9.071, 22.361], [0.625, 5.849, 15.796], [3.076, 7.301, 19.016], [6.461, 7.373, 17.13], [0.651, 3.83, 24.311], [9.752, 7.116, 20.03], [6.869, 9.381, 18.577], [6.998, 3.762, 20.627], [3.136, 9.075, 22.549], [2.11, 7.596, 14.118], [4.347, 9.105, 18.563], [0.356, 9.042, 20.235], [8.387, 2.079, 22.549], [0.652, 0.328, 24.311], [7.273, 7.328, 22.839], [1.755, 7.333, 20.72], [3.46, 7.326, 24.363], [9.859, 9.078, 23.948], [8.399, 0.377, 19.021], [8.386, 9.08, 22.562], [3.132, 5.577, 22.547], [0.454, 2.105, 20.202], [0.615, 2.077, 22.355], [1.756, 5.679, 18.753], [4.438, 0.255, 20.689], [0.606, 5.581, 22.359], [3.139, 2.075, 22.554], [5.901, 3.833, 24.311], [8.205, 3.676, 18.78], [3.461, 0.324, 24.367], [2.943, 3.954, 18.657], [4.536, 7.339, 20.445], [4.435, 6.422, 12.972], [4.288, 5.614, 18.664], [7.274, 0.329, 22.844], [3.287, 9.735, 16.211], [8.385, 5.579, 22.558], [5.9, 7.323, 24.307], [5.63, 9.117, 20.269], [7.271, 3.83, 22.839], [5.623, 1.997, 20.299], [4.607, 2.076, 23.943], [1.38, 3.666, 17.153], [5.861, 2.083, 22.36], [10.038, 1.758, 12.365], [0.65, 7.329, 24.321], [5.861, 9.072, 22.354], [2.022, 3.826, 22.838], [2.023, 0.325, 22.84], [3.09, 7.198, 16.905], [8.149, 1.284, 14.409], [9.509, 2.061, 18.725], [1.753, 3.862, 20.649], [10.372, 0.307, 14.625], [1.827, 9.108, 18.844], [6.704, 3.776, 16.882], [0.491, 5.586, 20.311], [7.304, 5.585, 18.766], [9.754, 4.041, 20.095], [8.778, 0.291, 16.882], [2.03, 1.968, 18.902], [5.574, 1.045, 16.231], [4.669, 8.13, 15.061], [1.724, 0.291, 20.749], [8.584, 10.319, 15.322], [9.401, 9.14, 18.798], [9.278, 8.545, 14.798], [9.818, 1.759, 13.933], [9.017, 7.02, 17.045], [3.05, 0.233, 19.149], [6.141, 5.991, 14.781], [5.502, 2.379, 17.18], [10.079, 7.396, 15.738], [4.075, 3.286, 17.027], [0.185, 4.25, 16.189], [2.641, 8.274, 15.723]]}, "run_times": ["melt and quench of 2 cells with the learned potential PET-MAD, 64 runs (171 atoms): 2,137 to 6,844 s each on 4 vCPUs (AMD EPYC, Intel Xeon).", "r²SCAN relaxation, 128 runs (171 atoms): 112 to 1,856 s each on 16 vCPUs (AMD EPYC, Intel Xeon).", "HSE06 single point, 4 runs (171 atoms): 634 to 1,281 s each on 16 vCPUs (AMD EPYC, Intel Xeon)."]}